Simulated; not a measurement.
{"formula": "ThOs4As12", "space_group": "Im-3", "property": "elastic stiffness", "method": {"name": "r²SCAN, from the stresses under strains of about 1% with the atoms relaxed, at 0 K", "program": "dft", "known_error": "In our tests of r²SCAN on semiconductors and insulators without moments, the bulk modulus was typically 6% from the measured one (167 crystals), and the shear modulus 4%, mostly too high (57)."}, "notes": ["The constants are the independent ones, in Voigt's notation.", "The first three moduli are a polycrystal's, as Hill's means of Reuss's and Voigt's bounds, and they give the sound speeds and the Debye temperature. The hydrostatic bulk modulus is a single crystal's, in the limit of zero pressure. The minimum conductivity is Cahill's estimate of what vibrations alone would carry in the same solid fully disordered, at high temperature, and isn't the crystal's.", "An elastically stable crystal can still have unstable vibrations.", "The values leave out spin–orbit coupling."], "structure": {"cell": {"a": 8.56}, "sites": [["Th", "2a", 0, 0, 0], ["Os", "8c", 0.25, 0.25, 0.25], ["As", "24g", 0, 0.1487, 0.347]], "relaxed_in": "r²SCAN", "starting_structure": "a calculated one from the Materials Project"}, "values": {"bulk_modulus_GPa": 149, "shear_modulus_GPa": 104, "young_modulus_GPa": 254, "poisson_ratio": 0.22, "elastically_stable": true, "elastic_constants_GPa": {"C11": 310, "C12": 67.9, "C44": 94.7}, "density_g_per_cm3": 10.0, "hydrostatic_bulk_modulus_GPa": 149, "bulk_modulus_bounds_GPa": [149, 149], "shear_modulus_bounds_GPa": [104, 105], "universal_anisotropy_index": 0.07, "bulk_over_shear_modulus": 1.42, "young_moduli_along_x_y_z_GPa": [285, 285, 285], "linear_compressibilities_along_x_y_z_per_TPa": [2.24, 2.24, 2.24], "longitudinal_sound_speed_km_per_s": 5.36, "transverse_sound_speed_km_per_s": 3.23, "mean_sound_speed_km_per_s": 3.57, "debye_temperature_K": 402, "minimum_lattice_thermal_conductivity_W_per_m_K": 0.94}, "ground_state": {"method": "r²SCAN", "program": "dft", "energy_above_hull_meV_per_atom": 0, "magnetic_order": "none"}, "notes_on_the_results": {"notes": ["The remaining notes are on the crystal's structure and ground state.", "At its size, the gap in r²SCAN is typically 20 to 40% too narrow, by our tests, and can be under half the real one."]}, "run_times": {"this_property": ["r²SCAN relaxation in a fixed cell for the elastic constants, 2 runs (17 atoms, 6×6×6 k-mesh, 4 steps): 50 to 58 s each on 16 vCPUs (AMD EPYC)."]}}